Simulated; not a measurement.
{"formula": "K2P3", "space_group": "Fmmm", "property": "relaxed structure and formation energy", "method": {"name": "r²SCAN+rVV10", "program": "dft", "known_error": "On compounds with a large volume per atom in our tests, it missed measured formation enthalpies by 0.06 eV per atom and volumes by 1.7% on average."}, "notes": ["A learned potential took the relaxation's first steps, and DFT finished it. No distortion of lower symmetry was looked for, except any that an order of spins or orbitals brings, so the crystal may be unstable against one.", "The hull is built from a list of measured and predicted phases of these elements, in the same method. Most of those were relaxed by a learned potential and then loosely by DFT, which in a few left the potential's cell as it was.", "A label such as K1 counts that element's sites, in the structure's order.", "The formation energy is relative to bcc K and black P (measured enthalpies start from red P or else from white P, which lies higher)."], "caution": "Some of these results are doubtful; see the notes after them.", "structure": {"cell": {"a": 8.529, "b": 9.279, "c": 14.135}, "sites": [["K", "8f", 0.25, 0.25, 0.25], ["K", "8h", 0, 0.2275, 0], ["P", "8i", 0, 0, 0.3467], ["P", "16n", 0.2184, 0, 0.4238]], "relaxed_in": "r²SCAN+rVV10", "before_relaxation": {"source": "a calculated one from the Materials Project", "space_group": "Fmmm", "cell": {"a": 8.6, "b": 9.354, "c": 14.26}, "sites": [["K", "8f", 0.25, 0.25, 0.25], ["K", "8h", 0, 0.2272, 0], ["P", "8i", 0, 0, 0.3485], ["P", "16n", 0.2161, 0, 0.4246]]}}, "values": {"formation_energy_eV_per_atom": -0.56, "energy_above_hull_meV_per_atom": 0, "cohesive_energy_eV_per_atom": 3.06, "band_gap_eV": 0.87, "gap_is_direct": true, "least_direct_gap_eV": 0.87, "density_g_per_cm3": 2.03, "volume_Å3_per_atom": 27.97, "magnetic_order": "none", "dimensions_of_bonding": 3, "is_polar": false, "nearest_neighbours_Å": {"P–P": 2.15, "K–P": 3.32}, "neighbours": {"K1": "8 P (4 at 3.39 and 4 at 3.43 Å)", "K2": "10 P (4 at 3.32, 2 at 3.33 and 4 at 3.37 Å)", "P1": "2 P at 2.16 Å (119° apart) and 6 K (2 at 3.33 and 4 at 3.43 Å)", "P2": "2 P at 2.15 and 2.16 Å (120° apart) and 6 K (2 at 3.32, 2 at 3.37 and 2 at 3.39 Å)"}, "lowest_mixture_of_other_formulas": [{"formula": "K3P7", "space_group": "P4_1", "share_of_atoms": 0.5, "formation_energy_eV_per_atom": -0.492, "structure_is_by_analogy": true}, {"formula": "KP", "space_group": "P2_12_12_1", "share_of_atoms": 0.5, "formation_energy_eV_per_atom": -0.561, "structure_is_from": "the Materials Project"}], "energy_above_that_mixture_meV_per_atom": -34}, "notes_on_the_results": {"notes": ["Another structure of this formula, one from the Materials Project in space group Fddd, is level with the crystal, and has nearly the same volume.", "The relaxed crystal is itself among the listed phases, one from the Materials Project, and the Materials Project or the COD lists a sample in its space group.", "No moments survive from a start with parallel spins.", "The band gap is direct, at the zone-boundary point k = (0, 1, 0). Here k is in the reciprocal axes of the conventional cell.", "At its size, the gap in r²SCAN+rVV10 is typically 20 to 40% too narrow, by our tests, and can be under half the real one."]}, "run_times": {"relaxation_and_ground_state": ["r²SCAN+rVV10 single point, 2 runs (10 atoms): 16 s (147 k-points) and 30 s (32 k-points, spin-polarised) on 4 vCPUs (Intel Xeon).", "r²SCAN+rVV10 relaxation (10 atoms, 75 k-points, 5 steps): 14 s on 16 vCPUs (Intel Xeon).", "r²SCAN+rVV10 single point with band energies (10 atoms, 75 k-points, bands at 88 k-points): 7 s on 16 vCPUs (Intel Xeon).", "r²SCAN+rVV10 single point with band energies (10 atoms, 75 k-points, bands at 4 k-points): 12 s on 4 vCPUs (Intel Xeon).", "Together these used 9.5 vCPU-minutes."]}}